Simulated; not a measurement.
{"formula": "C2H7N7O", "space_group": "P2_1/c", "property": "band gap", "method": {"name": "HSE06, without phonons or spin–orbit coupling, but for the values that name the coupling", "program": "dft", "known_error": "In our tests on crystals of molecules or rare-gas atoms, HSE06's gap was 2 to 4.6 eV narrower than our G₀W₀'s and 3.8 narrower than one measured band gap, though 0.3 above one edge of absorption."}, "notes": ["Coordinates of k are in the reciprocal axes of the conventional cell."], "structure": {"cell": {"a": 3.435, "b": 17.31, "c": 9.648, "beta": 99.29}, "sites": [["C", "4e", 0.1354, 0.1548, 0.0766], ["C", "4e", 0.3409, 0.0327, 0.6724], ["H", "4e", 0.0926, 0.0635, 0.4575], ["H", "4e", 0.0614, 0.5539, 0.3588], ["H", "4e", 0.0534, 0.6927, 0.6227], ["H", "4e", 0.1772, 0.5723, 0.5408], ["H", "4e", 0.2287, 0.2409, 0.4911], ["H", "4e", 0.4586, 0.2259, 0.2171], ["H", "4e", 0.4467, 0.1302, 0.2659], ["O", "4e", 0.2274, 0.5364, 0.1841], ["N", "4e", 0.0101, 0.584, 0.445], ["N", "4e", 0.1032, 0.2059, 0.9729], ["N", "4e", 0.2703, 0.0763, 0.5533], ["N", "4e", 0.3149, 0.1746, 0.2067], ["N", "4e", 0.4288, 0.1465, 0.5796], ["N", "4e", 0.4055, 0.6464, 0.7902], ["N", "4e", 0.4493, 0.578, 0.7288]], "relaxed_in": "r²SCAN+rVV10", "starting_structure": "a calculated one from the Materials Cloud three-dimensional crystals database, as copied in the data set Massive Atomic Diversity"}, "values": {"band_gap_eV": 5.45, "gap_type": "indirect", "valence_top_at": "Γ", "conduction_bottom_at": "zone-boundary point k = (0.5, 0, 0)", "least_direct_gap_eV": 5.59, "least_direct_gap_at": "zone-boundary point k = (0.5, 0, 0)", "band_gap_with_spin_orbit_eV": 5.45}, "ground_state": {"method": "r²SCAN+rVV10", "program": "dft", "energy_above_hull_meV_per_atom": 112, "band_gap_eV": 4.38, "magnetic_order": "none"}, "notes_on_the_results": {"notes": ["Spin–orbit coupling doesn't change the gap in r²SCAN on this structure, and so is taken not to change HSE06's."]}, "run_times": {"this_property": ["HSE06 single point with band energies (68 atoms, 10 k-points, bands at 6 k-points): 37 s on 16 vCPUs (Intel Xeon).", "r²SCAN single point, 2 runs (68 atoms): 10 s (20 k-points) and 23 s (80 k-points) on 16 vCPUs (Intel Xeon).", "r²SCAN single point with band energies, 2 runs (68 atoms, 20 k-points): 14 s (bands at 17 k-points) and 33 s (bands at 40 k-points) on 16 vCPUs (Intel Xeon).", "r²SCAN+SOC single point with band energies (68 atoms, 20 k-points, with a search for the band edges over many further k-points): 35 s on 16 vCPUs (Intel Xeon).", "Together these used 41 vCPU-minutes.", "Of these, the runs added for a study of the band edges with spin–orbit coupling (methods run: r²SCAN, r²SCAN+SOC) used 31 vCPU-minutes.", "A calculation may also rest on runs that weren't added for it."]}}